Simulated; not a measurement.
{"step": "RuCl4* → RuCl3* + Cl*", "covered_by": "H*, 18 in the cell, or 16.7 a nm²", "face": "RuAl(100)", "about": "Part of a network of reactions for the thermal atomic layer deposition of RuAl on itself. The slab was cut from the crystal at rev-vdW-DF2's lattice (a = 2.993 Å), and is 8.8 Å thick, with its lowest 57% of atoms held and Al outermost. In rev-vdW-DF2 it had the lowest surface energy of 8 endings of 5 low-index faces that aren't polar, each in its smallest cell, at chemical potentials midway between those of the film's equilibria with its two neighbouring solids. In rev-vdW-DF2's tests of this slab with Cl, CO and an adatom, a finer k-mesh than the energies' moved an energy of adsorption by up to 0.02 eV (0.9%), a wider cell (where the site was the same) by 0.02 eV (0.9%), and more held layers by 0.02 eV (1.2%), where the percentages are of those energies' mean size.", "method": "Plane-wave PAW DFT in our DFT code. rev-vdW-DF2 made the structures and vibrations, from starts that learned potentials proposed, and r²SCAN+rVV10, optB88-vdW and RPBE are single points on those structures. optB88-vdW is close kin to rev-vdW-DF2, so their agreement shows little. RPBE has no dispersion, so it binds large fragments too weakly, to the slab and to each other. A star marks what is adsorbed. Energies are electronic, with no zero-point energy unless they say so. PET-MAD ran with D3 dispersion. The slab is Al48Ru36, with its lowest 48 atoms held, in a cell of 1.07 nm² by 25 Å, with a dipole correction. Its k-mesh is 2×2 shifted for structures and 3×3 for energies, which are extrapolated from a Gaussian smearing of 0.2 eV. Each energy had a search for lower electronic states. rev-vdW-DF2's also tested for a magnet, and the other methods have spin only where it found one. In a bond or a structure the slab's atoms are marked (s) and the layer's (l), and z is from the slab's highest atom under the layer alone. Atoms count as bonded within 1.22 times the sum of their covalent radii plus 0.1 Å, and hollows of different stacking aren't told apart. Wavenumbers are with the slab held still, so by the reduced mass the stretch of a bond to one of its atoms is too low, by up to about half where that atom is much the lighter. The layer is held still too, so the stretch of a heavy atom's bond to one of its light atoms can be several times too low. The layer's copies are spectators, and whatever the equation names is added to them. Every structure has that same count, which stay whole on the slab but are arranged anew, and its energy is taken against the layer alone, as its own search arranged it, which needn't be the lowest way. What is added can squeeze the spectators into the rest of a small cell, which can cost more than on a wide face at this coverage. Only a metal atom that is added, bare or in a complex, may bond to spectators, and not if one of its ligands is their like. Any other bond to one counts as another species, and so as another step. Whether such a layer would form, or last at a process's temperature, isn't tested here. Each reactant and product is at its lowest found, in a cell of its own with the whole layer. But RuCl4* was sought by landing the free molecule, so a lower form may lie behind a barrier. A path may pass through such a form, and the values still count from the given one.", "the_layer_alone_in_rev-vdW-DF2": {"copies_by_their_bonds": {"H to 1 Ru": 10, "H to 1 Al": 8}}, "search": "The learned potential PET-MAD began 18 scans and 40 guesses with the bonds half made, tried tops in 64 further arrangements of the spectators, and refined the lowest. DFT tried 1 of its lowest paths, and a lower one may exist. Moves between sites, of the spectators too, are taken to be faster than the step.", "known_errors": ["Against 15 barriers of small molecules on Ru, Rh, Ir and NiAl, derived from measurements (three are those of functionals that match molecular beams, one of them RPBE), the mean absolute error was 0.41 eV (46% of the mean size) in rev-vdW-DF2, 0.50 (55%) in r²SCAN+rVV10, 0.35 (39%) in optB88-vdW and 0.16 (18%) in RPBE. On average rev-vdW-DF2 put the 7 from the gas 0.56 eV (77%) too low, the 5 splittings on the surface 0.29 eV (31%) too low and the 3 recombinations 0.28 eV (22%) too high. In rev-vdW-DF2, 29 differences between them of over 0.2 eV (0.87 on average) were 58% off, and 86% had the right sign. So rev-vdW-DF2 missed our pass mark (0.2 eV and 25%, with differences under 50% off and 85% right in sign). RPBE met it. Trends between faces are barely tested. No measured case had a halogen, a precursor or a large ligand, or was on Mo or a silicide.", "In all 26 whole reactions that were checked against tabulated enthalpies (of metal halides, carbonyls and RuO₄), all four methods put the way from the gaseous precursor to the film too far uphill, by a mean 1.6 to 1.9 eV a molecule (47% to 57% of the mean size). Their spread doesn't show this error, and how it's shared among the steps is unknown.", "That check is of clean faces. Among spectators only two values were checked, water's binding among O on Ru and CO's barrier to burning among O on Rh (with 0.44 of a layer, against the measured 0.5), and the mean absolute error was 0.18 eV (20% of the mean size) in rev-vdW-DF2, 0.33 (37%) in r²SCAN+rVV10, 0.18 (21%) in optB88-vdW and 0.27 (30%) in RPBE. These are too few for a pass.", "A lower arrangement may exist. A fragment that is no step's reactant has seldom had such a start.", "Of 161 random states and tops on covered faces, a search twice as long from another seed found one lower by over 0.1 eV for 29 (18%), by 1.12 eV at most, and only a higher one for 25. It found one for 1 of the 2 that had none.", "In 14 random cases with no spin in the narrower cells, VASP's r²SCAN+rVV10 gave the saddles' heights over their two ends within 0.008 eV of this program's on average (1.0% of their mean size), and 0.04 eV at worst."], "outcome": "The top is a saddle that was converged on DFT's forces, with a negative curvature along its mode. DFT relaxations from its two sides gave the structures before and after it. Those could stop at 0.05 eV/Å, so either may be a shelf and no true minimum.", "top_above_the_reactants_eV": {"covered": {"rev-vdW-DF2": 0.74, "r²SCAN+rVV10": 0.96, "optB88-vdW": 0.7, "RPBE": 0.68, "range": "0.28 eV, 36% of their mean size (0.26 eV without RPBE)"}, "clean": {"rev-vdW-DF2": 0.53, "r²SCAN+rVV10": 0.57, "optB88-vdW": 0.47, "RPBE": 0.47}}, "top_above_the_free_molecule_eV": {"covered": {"rev-vdW-DF2": -6.36, "r²SCAN+rVV10": -6.83, "optB88-vdW": -6.36, "RPBE": -4.51, "range": "2.32 eV, 39% of their mean size (0.47 eV without RPBE)", "signs": "agree"}, "clean": {"rev-vdW-DF2": -6.31, "r²SCAN+rVV10": -6.47, "optB88-vdW": -6.47, "RPBE": -5.03}}, "rise_of_the_top_from_the_clean_face_eV": {"rev-vdW-DF2": -0.05, "r²SCAN+rVV10": -0.36, "optB88-vdW": 0.11, "RPBE": 0.52, "range": "0.88 eV, 338% of their mean size (0.47 eV without RPBE)", "signs": "differ"}, "rates": {"about": "By transition-state theory, at kT/h over the highest in free energy of the top and the two sides, with no tunnelling, diffusion or count of equivalent paths. Where two fragments meet, a constant is per site, and is to be multiplied by both coverages. The adsorbate's atoms vibrate harmonically on a rigid slab, with imaginary modes and those under 50 cm⁻¹ raised to that, which understates the entropy of what is loosely bound. They leave out the layer's own vibrations and the entropy of its arrangements. The products apart have no energy here, so no rise to them is counted.", "°C": [200, 300, 400], "forward": {"rev-vdW-DF2_zero_point_change_to_the_top_eV": -0.01, "rev-vdW-DF2_prefactor_over_the_top_at_300_°C_per_s": "9.0e+12", "log10_rate_constant_per_s": {"rev-vdW-DF2": [5.2, 6.5, 7.5], "r²SCAN+rVV10": [2.9, 4.7, 5.9], "optB88-vdW": [5.7, 7.0, 7.9], "RPBE": [5.8, 7.1, 7.9], "range": [2.9, 2.4, 2.0], "range_without_RPBE": [2.8, 2.3, 2.0]}}, "from_the_gas": {"about": "Of an ideal gas that is trapped at every collision, and then either leaves or takes this step, on 15 sites a nm². It assumes a free way to where the path begins, which may be a ready hole in the layer, so the real chance may be orders of magnitude lower.", "collisions_per_site_and_s_at_10_Pa": [5200.0, 4700.0, 4300.0], "log10_chance_per_collision_if_the_way_in_is_free": {"rev-vdW-DF2": [0.0, 0.0, 0.0], "r²SCAN+rVV10": [0.0, 0.0, 0.0], "optB88-vdW": [0.0, 0.0, 0.0], "RPBE": [0.0, 0.0, 0.0], "range": [0.0, 0.0, 0.0], "range_without_RPBE": [0.0, 0.0, 0.0]}}}, "in_rev-vdW-DF2": {"apart": {"RuCl4*": "Ru to 1 Al; Cl to 1 Al (×4)"}, "along_the_path": {"before": {"eV_against_the_top_on_the_structures_mesh": -0.63, "parting_Ru1–Cl2_Å": 2.39, "bonded": "Ru to 4 Al; Cl to 1 Al (×4)"}, "top": {"eV_against_the_top_on_the_structures_mesh": 0.0, "parting_Ru1–Cl2_Å": 3.11, "bonded": "Ru to 4 Al; Cl to 2 Al; Cl to 1 Al (×3)"}, "after": {"eV_against_the_top_on_the_structures_mesh": -0.37, "parting_Ru1–Cl2_Å": 4.48, "bonded": "Ru to 4 Al and 1 Ru; Cl to 1 Al (×4)"}}, "at_the_top": {"bonds_to_the_slab_Å": {"Ru1–Al(s)": [2.53, 2.6, 2.99, 3.08], "Cl2–Al(s)": [2.35, 2.75], "Cl3–Al(s)": [2.23], "Cl4–Al(s)": [2.29], "Cl5–Al(s)": [2.23]}, "own_bonds_Å": {"Ru1–Cl3": 2.4, "Ru1–Cl4": 2.33, "Ru1–Cl5": 2.43}, "bader_charge_e": -2.7, "bader_charges_e": {"Ru1": -0.09, "Cl2": -0.72, "Cl3": -0.66, "Cl4": -0.61, "Cl5": -0.63}, "work_function_eV": {"the_layer_alone": 5.74, "with_it": 5.8}, "moment_of_the_cell_μB": 0.44, "wavenumbers_cm-1": "125i 58 82 93 129 145 156 167 199 219 234 254 273 295 343", "to_the_nearest_spectators_Å": ["Cl2–H(l) 2.48", "Cl2–H(l) 2.51", "Cl3–H(l) 2.60"], "structure_Å": "Ru1 0.00 0.00 1.69; Cl2 -3.07 0.42 1.96; Cl3 0.41 -2.33 2.07; Cl4 -0.10 2.29 2.14; Cl5 2.39 0.16 2.10; Al(s) 0.80 -2.23 -0.13; Al(s) 0.02 1.87 -0.11; Al(s) 2.48 0.22 -0.13; Al(s) -1.62 -0.58 -0.16; Al(s) -4.02 1.00 -0.12; H(l) -2.01 1.66 0.09; H(l) -3.74 -1.16 0.13; H(l) -1.30 -2.74 0.15"}}, "notes": ["Each method takes the free molecule at its own lowest spin, with 0 unpaired electrons in rev-vdW-DF2, but 4 in r²SCAN+rVV10. On the surface they all began from rev-vdW-DF2's spin, so one that favours another may bind it too weakly, by up to several tenths of an eV."], "doubts": ["The barrier to getting through the layer from the gas has no estimate here, and may be what limits this step.", "Some of these results are doubtful; see the notes after them."], "notes_on_the_results": {"doubts": ["On PET-MAD 8 of 56 starts of RuCl4* broke up, so it may split where it reaches the slab, as most of those starts put it in a ready hole in the layer. Its state is only the lowest that stayed whole."]}, "run_times": ["a search for a fragment's layers with the learned potential PET-MAD (109 atoms): 948 s on 16 vCPUs (AMD EPYC).", "anneals by molecular dynamics, and relaxations with a learned potential, and not DFT (102 atoms): 107 s on one shared H100.", "relaxations with a learned potential, and not DFT (102 atoms): 1 s on one shared H100.", "rev-vdW-DF2 relaxation of a slab in our DFT code, 5 runs (102 atoms): 36 to 63 s each on 16 vCPUs (AMD EPYC).", "rev-vdW-DF2 single point on a slab in our DFT code, with a search for lower electronic states, 2 runs (102 atoms): 15 to 251 s each on 16 vCPUs (AMD EPYC).", "a search for a fragment's poses with the learned potential PET-MAD (89 atoms): 289 s on 16 vCPUs (AMD EPYC).", "a search for a step's saddles with the learned potential PET-MAD, 2 runs (89 to 107 atoms): 958 to 998 s each on 16 vCPUs (AMD EPYC, Intel Xeon).", "a search for a fragment's poses among spectators with the learned potential PET-MAD (107 atoms): 823 s on 16 vCPUs (AMD EPYC).", "rev-vdW-DF2 search for a saddle and its ends in our DFT code, with the learned potential PET-MAD choosing the steps (107 atoms): 944 s on 16 vCPUs (AMD EPYC).", "r²SCAN+rVV10 single point on a slab in our DFT code, with a search for lower electronic states (102 atoms): 147 s on 16 vCPUs (AMD EPYC).", "optB88-vdW single point on a slab in our DFT code, with a search for lower electronic states (102 atoms): 51 s on 16 vCPUs (AMD EPYC).", "RPBE single point on a slab in our DFT code, with a search for lower electronic states (102 atoms): 24 s on 16 vCPUs (AMD EPYC).", "rev-vdW-DF2 single point on a slab in our DFT code, with a search for lower electronic states (107 atoms): 255 s on 32 vCPUs (Intel Xeon).", "r²SCAN+rVV10 single point on a slab in our DFT code, with a search for lower electronic states (107 atoms): 441 s on 32 vCPUs (Intel Xeon).", "optB88-vdW single point on a slab in our DFT code, with a search for lower electronic states (107 atoms): 299 s on 32 vCPUs (Intel Xeon).", "RPBE single point on a slab in our DFT code, with a search for lower electronic states (107 atoms): 90 s on 32 vCPUs (AMD EPYC).", "rev-vdW-DF2 force constants of an adsorbate by finite differences in our DFT code (107 atoms): 3,254 s on 16 vCPUs (Intel Xeon)."]}